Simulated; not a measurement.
{"formula": "PrHo3S6", "space_group": "P2_1/m", "property": "point defect", "of": {"defect": "N on S's site", "site": ["S", "2e", 0.3943, 0.25, 0.558]}, "method": {"name": "HSE06 supercell at one k-point, with the atoms held where r²SCAN left them after a search in PBEsol, and corrected for its size", "program": "VASP 6.6.1, with our DFT code for the band gap and the permittivities, and pydefect 0.10.1 for the correction", "known_error": "Only two deep acceptors' levels were checked, which were 0.06 and 0.13 eV deeper than measured; it binds localised holes less deeply than our study in r²SCAN, by up to 2 eV in the widest gaps."}, "notes": ["Only the nearest neighbours are listed, so longer bonds may be left out.", "The remaining notes are on the crystal's structure and ground state.", "Pr and Ho are calculated as trivalent, with their 4f electrons held in the core, so those moments and levels are left out. Their PAW files are pslibrary's, regenerated with an added f projector that was set by agreement with VASP.", "The gap in r²SCAN is typically 20 to 30% too narrow, by our tests."], "values": {"host_band_gap_eV": 1.79, "stable_charges": [0, -1], "further_charges_may_be_stable": true, "transition_levels": [{"charges": "0/-1", "above_valence_band_eV": 0.06, "below_conduction_band_eV": 1.73}]}, "structure": {"cell": {"a": 11.043, "b": 3.979, "c": 11.321, "beta": 108.8}, "sites": [["Pr", "2e", 0.0497, 0.25, 0.1954], ["Ho", "2e", 0.1615, 0.25, 0.5871], ["Ho", "2e", 0.4421, 0.25, 0.3328], ["Ho", "2e", 0.6797, 0.25, 0.0019], ["S", "2e", 0.1195, 0.25, 0.9635], ["S", "2e", 0.3943, 0.25, 0.558], ["S", "2e", 0.4778, 0.25, 0.1115], ["S", "2e", 0.7332, 0.25, 0.7715], ["S", "2e", 0.8024, 0.25, 0.2514], ["S", "2e", 0.918, 0.25, 0.5928]], "relaxed_in": "r²SCAN", "starting_structure": "a calculated one from the Materials Project"}, "ground_state": {"method": "r²SCAN", "program": "our DFT code", "energy_above_hull_meV_per_atom": 0, "magnetic_order_without_4f_moments": "none"}, "notes_on_the_results": {"notes": ["Charges from +1 to −1 were calculated, in a supercell of 60 atoms whose images lie 11.0 Å apart. There, at one mean-value k-point, away from Γ, VASP relaxed twelve defect structures with PBEsol, and then, with r²SCAN, the best at each charge that the defect held. A relaxation stops, often at its first step in the second functional, once it is predicted to gain under 4 meV more in the first or 8 meV in the second, and that gain is counted. One that runs out of steps may have up to 50 meV left. The size correction (after Kumagai and Oba) uses a static permittivity of 14.3 to 17.0 by axis. Of three sites it is on the one that is lowest at a charge of −1, by 0.07 and 0.17 eV in PBEsol. Its other charges were started only there, and on another site its levels may differ. Of the six sites that S has, only three were calculated.", "VASP then ran HSE06 on two of the defect's structures and on the perfect cell, with the atoms held. Those are the states that were stable in r²SCAN or might become so, and the hybrid hasn't tested any other charge. The valence-band top is the perfect cell's highest level, moved by r²SCAN's step from its k-point to the true top, and the gap of 1.8 eV is HSE06's by our DFT code. The 4f electrons of Pr and Ho are held in the core, so any band edge, level or trapping that they would bring is left out.", "As the Fermi level rises through the gap, the defect's charge goes from 0 to −1. (0/−1) lies 0.06 eV above the valence-band top and 1.73 eV below the conduction-band bottom. No positive state was found to be stable in the gap (but no starting structure put a second hole into the first one's distortion).", "Counting from the valence-band top, the study from r²SCAN's energies, in the same gap, has (0/−1) at 0.21 eV. That study's energy at a charge of 0 isn't plain r²SCAN's, whose self-interaction tends to spread a carrier. The trapped hole's energy is taken from its orbital, as calculated in the same structure without that carrier.", "At a charge of −1, it has 4 Ho at 2.28 to 2.35 Å, where S had 4 Ho at 2.70 to 2.76 Å. At a charge of 0, with one unpaired electron and 71% of the atoms' spin on two S, it has 4 Ho at 2.24 to 2.36 Å, where S had 4 Ho at 2.70 to 2.76 Å."]}, "run_times": {"this_property": ["Our DFT code, r²SCAN single point (20 atoms, 20 k-points): 22 s on 4 vCPUs (Intel Xeon).", "Our DFT code, HSE06 single point (20 atoms, 36 k-points): 8.8 min on 32 vCPUs (Intel Xeon).", "Our DFT code, r²SCAN single point with band energies (20 atoms, 48 k-points, bands at 4 k-points): 11 s on 16 vCPUs (Intel Xeon).", "Our DFT code, r²SCAN DFPT Γ-point phonons, permittivity and Born charges with their ground state (20 atoms, 48 k-points, 336-point k-mesh for the field's response in a reduced basis): 14 min on 16 vCPUs (AMD EPYC).", "pydefect, finite-size charge corrections, 21 runs: 2 to 3 s each on 4 vCPUs (AMD EPYC), summing to 49 s.", "Its runs, timed or not, include those on the perfect crystal, and the semilocal search for the defect's structures."]}}